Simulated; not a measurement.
{"formula": "Hf2NbB6", "space_group": "P6/mmm", "property": "plasma frequency and Fermi velocity", "method": {"name": "r²SCAN", "program": "The DFT code and BoltzTraP2 26.3.1", "known_error": "In our tests on 28 metals, its plasma frequencies missed the measured ones by 13% in the median and were mostly too high, most of all in the magnets Fe and FeSn, at 1.7 and 2.6 times the measured."}, "notes": ["BoltzTraP2 interpolated the bands from 190 irreducible k-points. The sums over the Fermi surface are at 300 K, without spin–orbit coupling. The plasma frequency is Drude's, unscreened. All electrons are taken to have one mean free path λ, which isn't calculated. Correlations that make electrons heavier are left out."], "structure": {"cell": {"a": 5.408, "c": 3.429}, "sites": [["Hf", "2c", "1/3", "2/3", 0], ["Nb", "1a", 0, 0, 0], ["B", "6k", 0.3323, 0, 0.5]], "relaxed_in": "r²SCAN", "starting_structure": "a calculated one from the Alexandria database"}, "values": {"plasma_frequency_eV": 6.79, "rms_fermi_velocity_1e5_m_per_s": 9.31, "resistivity_times_mean_free_path_1e-16_ohm_m2": 10.2, "lowest_plasma_frequency_eV": 6.68, "highest_plasma_frequency_eV": 6.84, "resistivity_times_mean_free_path_along_best_axis_1e-16_ohm_m2": 10.1, "resistivity_times_mean_free_path_along_worst_axis_1e-16_ohm_m2": 10.3}, "ground_state": {"method": "r²SCAN", "program": "dft", "energy_above_hull_meV_per_atom": 5, "magnetic_order": "none"}, "notes_on_the_results": {"notes": ["The plasma frequency is 6.84 eV in the ab plane and 6.68 along c, with a root mean square of 6.79. On their own k-mesh, these sums have 0.20 states per eV and atom at the Fermi level.", "The resistivity times λ is 10.3 × 10⁻¹⁶ Ω m² in the ab plane and 10.1 along c, with a harmonic mean of 10.2."]}, "run_times": {"this_property": ["r²SCAN single point with band energies, 2 runs (9 atoms, 768 k-points): 18 s (bands at 96 k-points) and 20 s (bands at 190 k-points) on 4 vCPUs (AMD EPYC).", "r²SCAN single point with band energies (9 atoms, 768 k-points, bands at 320 k-points): 12 s on 16 vCPUs (AMD EPYC).", "BoltzTraP2, band interpolation and Boltzmann transport, 2 runs (9 atoms, 4 bands): 6 s (190 irreducible k-points) and 8 s (96 irreducible k-points) on 4 vCPUs (AMD EPYC).", "Together these used 6.7 vCPU-minutes."]}}